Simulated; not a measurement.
{"formula": "Be2Ge2As3P", "space_group": "C2", "property": "vacancy", "of": {"defect": "Ge vacancy", "ends_as": "As on Ge's site beside a vacancy of As", "charge": 0}, "method": {"name": "r²SCAN supercell, relaxed in a fixed cell", "program": "dft", "known_error": "In 25 pure metals the vacancy's energy was 0.3 eV from the measured one on average and up to 1.1 eV off, and five vacancies other than O's in compounds with a gap were 0.2 to 1.1 eV too low; no alloy or metallic compound was checked, and of magnetic compounds only two oxides, whose O vacancies were 0.3 and 0.9 eV too high."}, "notes": ["It is in a supercell of 64 atoms that repeats every 10.7 Å.", "In the compound the chemical potential of Ge is at most its element's, and wherever it is lower, the vacancy costs less by as much.", "Only the neutral defect was calculated, though in a crystal with a gap a charged one may cost less."], "caution": "Some of these results are doubtful; see the notes after them.", "structure": {"cell": {"a": 11.984, "b": 5.35, "c": 5.342, "beta": 116.46}, "sites": [["Be", "4c", 0.1216, 0, 0.8631], ["Ge", "4c", 0.1235, 0.4864, 0.379], ["As", "2a", 0, 0.7696, 0], ["As", "4c", 0.2501, 0.2428, 0.2199], ["P", "2b", 0, 0.2189, 0.5]], "relaxed_in": "r²SCAN", "starting_structure": "a calculated one from the Open Quantum Materials Database"}, "values": {"formation_energy_with_its_atom_put_in_its_element_eV": 2.28, "element_as": "Ge (space group Fd-3m)", "change_of_net_moment_muB": 0.0}, "ground_state": {"method": "r²SCAN", "program": "dft", "energy_above_hull_meV_per_atom": 3, "magnetic_order": "none"}, "notes_on_the_results": {"notes": ["With no atom moved, it would take 4.05 eV in a run without spin, and perhaps far less with spin.", "Relaxing moves the nearest atoms: 1 P by under 0.01 Å; 3 As by 0.06 to 2.17 Å inwards. One As atom moves into the empty site and leaves its own, so the defect is an antisite beside a vacancy of As. The distances that shorten by 0.4 Å or more, to under 3.6 Å, are 1 As–As from 4.01 to 2.48 Å, 1 As–As from 3.90 to 2.49 Å, 1 As–P from 3.88 to 2.38 Å and 1 As–Be from 4.35 to 3.59 Å.", "The crystal's gap in r²SCAN is 0.93 eV, and the vacancy leaves no level deep in it, and no free electrons or holes.", "A learned potential (PET-OMat) gave DFT its first guess, and found no other low minimum by pushing the atoms around this vacancy. Ten further starting structures for DFT had a new bond or two between the vacancy's anions, or one anion moved into the empty site. One of the second kind gave the lowest form. Also relaxed: the same site from a starting structure with an anion in the empty site, 0.06 eV higher (its largest move is As's 2.22 Å and its shortest new contact is As–P at 2.38 Å); the same site from a starting structure with an anion in the empty site, 0.35 eV higher (its largest move is P's 2.28 Å and its shortest new contact is As–P at 2.36 Å); the same site from its first guess, 1.46 eV higher (its largest move is As's 0.21 Å).", "The remaining notes are on the crystal's structure and ground state.", "At its size, the gap in r²SCAN is typically 20 to 40% too narrow, by our tests, and can be under half the real one."]}, "run_times": {"this_property": ["The learned potential PET-OMat, relaxations of a supercell with a vacancy (63 atoms, 1 defect position): 31 s on 16 vCPUs (AMD EPYC).", "r²SCAN relaxation in a fixed cell, 12 runs (9 k-points): from 27 s (64 atoms, 5 steps) to 82 s (63 atoms, spin-polarised, 4 steps) on 16 vCPUs, summing to 11 min.", "r²SCAN relaxation in a fixed cell, 7 runs (63 atoms, 9 k-points): from 5 s (7 steps) to 7 s (12 steps) on one H100 GPU, summing to 41 s.", "r²SCAN single point, 6 runs (63 atoms): from 34 s to 1.7 min (both of those: 9 k-points, spin-polarised) on 16 vCPUs, summing to 7.4 min.", "r²SCAN single point, 33 runs: from 17 s (8 atoms, 72 k-points) to 6.3 min (63 atoms, 9 k-points, spin-polarised) on 4 vCPUs, summing to 92 min.", "r²SCAN single point, 3 runs (63 atoms): from 5 s (9 k-points, spin-polarised) to 5 s (36 k-points) on one H100 GPU, summing to 15 s.", "Together these used 11 vCPU-hours and 56 s of an H100.", "Its runs, timed or not, include those on the perfect crystal, but not any shared ones behind its element's energy."]}}